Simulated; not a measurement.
{"formula": "HfZrAu", "space_group": "I4mm", "property": "Mössbauer parameters", "of": {"nucleus": "197Au"}, "method": {"name": "r²SCAN", "program": "dft", "known_error": "Those of linear gold(I) were 11 to 38% too small, and those of square-planar gold(III) up to 1.9 mm/s off, most of all where the measured one is near zero."}, "notes": ["Spin–orbit coupling is left out, which can move the gradients at and beside Hf and Au. In our tests it moved some heavy elements' by next to nothing, and Bi's in Bi₂Se₃ by over half.", "The line was fitted to shifts from −1.47 to +2.45 mm/s, so one outside that range may be further off."], "values": {"sites": {"Au": {"isomer_shift_mm_per_s": null, "quadrupole_splitting_mm_per_s": -2.49, "Vzz_1e21_V_per_m2": -23.5, "asymmetry": 0, "Vzz_axis": "along c"}}}, "structure": {"cell": {"a": 3.265, "c": 11.676}, "sites": [["Hf", "2a", 0, 0, 0], ["Zr", "2a", 0, 0, 0.3218], ["Au", "2a", 0, 0, 0.6512]], "relaxed_in": "r²SCAN", "starting_structure": "a calculated one from the Open Quantum Materials Database"}, "ground_state": {"method": "r²SCAN", "program": "dft", "energy_above_hull_meV_per_atom": 0, "magnetic_order": "none"}, "notes_on_the_results": {"notes": ["The parameters are for atoms at rest. Velocities are for the γ ray of 77.3 keV. The splitting has the sign of eQVzz, for the ground level's tabulated quadrupole moment Q of +547 mb (Stone, IAEA, INDC(NDS)-0833, 2021).", "At Au the isomer shift comes out as +5.52 mm/s.", "By Löwdin's projections in the DFT code, Au's d orbitals hold 9.55 electrons, and dxy + dx²−y² − (dxz + dyz)/2 − dz² is 0.00, with z along the axis of Vzz. These counts move charge from anions to cations, so they compare only between sites with like neighbours, and to about 0.03 electron. A positive imbalance makes Vzz more positive, but uneven p orbitals, which aren't counted, often outweigh it.", "The isomer shift is against a source in Pt, from the density at the nucleus by a straight line that is fitted to the measured shifts of 12 sites. It misses those by nearly a fifth of their range, so the shift isn't given as a value."]}, "run_times": {"this_property": ["r²SCAN single point with electric field gradients (3 atoms, 18,000 k-points): 68 s on 4 vCPUs (Intel Xeon).", "r²SCAN single point with electric field gradients on a coarser k-mesh as a check (3 atoms, 6,561 k-points): 52 s on 4 vCPUs (Intel Xeon).", "r²SCAN single point (3 atoms, 3,200 k-points): 28 s on 4 vCPUs (AMD EPYC).", "Together these used 9.9 vCPU-minutes."]}}